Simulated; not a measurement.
{"formula": "KCaScCl6", "space_group": "P-31c", "property": "band gap", "method": {"name": "HSE06, without phonons or spin–orbit coupling, but for the values that name the coupling", "program": "dft"}, "notes": ["HSE06's band edges were sought on its k-mesh, at points where the ground state's bands lie at or near their edges, and where its own levels pointed to a narrower gap. So a place that symmetry doesn't fix is usually taken from those bands, and is only rough.", "Coordinates of k are in the reciprocal axes of the conventional cell."], "values": {"band_gap_eV": 5.82, "gap_type": "indirect, but nearly direct", "valence_top_at": "near k = (0.28, 0.06, 0)", "conduction_bottom_at": "M", "least_direct_gap_eV": 5.85, "least_direct_gap_at": "M", "band_gap_with_spin_orbit_eV": 5.81}, "structure": {"cell": {"a": 6.836, "c": 12.871}, "sites": [["K", "2b", 0, 0, 0], ["Ca", "2c", "1/3", "2/3", 0.25], ["Sc", "2d", "2/3", "1/3", 0.25], ["Cl", "12i", 0.0249, 0.3816, 0.6374]], "relaxed_in": "r²SCAN+rVV10", "starting_structure": "a calculated one from the Alexandria database"}, "ground_state": {"method": "r²SCAN+rVV10", "program": "dft", "energy_above_hull_meV_per_atom": 4, "band_gap_eV": 4.66, "magnetic_order": "none"}, "notes_on_the_results": {"notes": ["At their nearest, the two edges' k-points lie 0.21 Å⁻¹ apart.", "The gap with spin–orbit coupling is HSE06's, less the 0.01 eV that the coupling takes from the gap in r²SCAN on this structure."], "on_the_method": {"known_error": "In our tests on ten ionic halides to which it gave 4 to 6 eV, HSE06 was 1.1 to 2.6 eV narrower than the measured band gap."}}, "run_times": {"this_property": ["HSE06 single point with band energies (18 atoms, 12 k-points, bands at 4 k-points): 26 s on 16 vCPUs (Intel Xeon).", "r²SCAN single point, 2 runs (18 atoms): 11 s (32 k-points) and 25 s (75 k-points) on 4 vCPUs (Intel Xeon).", "r²SCAN single point with band energies, 2 runs (18 atoms, 32 k-points): 7 s (bands at 26 k-points) and 16 s (bands at 25 k-points) on 16 vCPUs.", "r²SCAN+SOC single point with band energies (18 atoms, 32 k-points, with a search for the band edges over many further k-points): 19 s on 16 vCPUs (Intel Xeon).", "Together these used 21 vCPU-minutes.", "Of these, the runs added for a study of the band edges with spin–orbit coupling (methods run: r²SCAN, r²SCAN+SOC) used 14 vCPU-minutes.", "A calculation may also rest on runs that weren't added for it."]}}